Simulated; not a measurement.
{"formula": "Pb2Cd(BO3)2", "space_group": "C2/m", "property": "orbital make-up of the electronic states", "method": {"name": "r²SCAN, with Löwdin's projections of the states", "program": "our DFT code", "known_error": "In our tests on 61 crystals, our DFT code and VASP agreed within 0.05 eV on a centre and 1 point on a share nine times in ten, but another choice of orbitals often changes a share by 10 to 60% of itself, and typically moves a centre by 0.1 eV, or by 0.3 for an early metal's d and 0.7 for a metal's p."}, "notes": ["Our DFT code projects the states on free atoms' orbitals, made orthogonal by Löwdin's method, and our own script averages over energy, so counts and shares are approximate.", "A shell's centre is the mean energy of the middle 80% of its filled states, over all its element's atoms, and its marks are the means around their 10% and 90% points. Its count includes its share of the bonds, so a formally empty shell has one too.", "What a shell has below the lowest energy that is counted, as in the 2s bands of N, O and F, is left out, so its count can be short.", "In our tests against measurement (in arXiv:1505.05245 and arXiv:2007.11150), r²SCAN put the d states of Zn and Cd 1.6 to 3.2 eV too high.", "Energies are from the valence-band top, and states are counted down to −12 eV, or −17 for Pb 6s and Cd 4d. A shell may have gaps between its marks, so its centre is a mean and needn't be a level. Weight in a distant band can pull a mark far out, and the centre too.", "The shares of the highest filled and the lowest empty state are means over any states that are degenerate with them. Those within 0.3 eV can differ, since a flatter band nearby can outweigh that state.", "The rest of the states lies in shells that aren't named, such as most elements' outer s, or in no orbital, as between the atoms. Most metals' empty p shells aren't projected on, so their neighbours' counts and shares take in part of that weight.", "These states are calculated without spin–orbit coupling, which would split Pb 6p.", "The remaining notes are on the crystal's structure and ground state.", "The gap in r²SCAN is typically 20 to 30% too narrow, by our tests.", "With spin–orbit coupling a gap in r²SCAN is usually too narrow, so it needn't be nearer the real one than the gap without."], "structure": {"cell": {"a": 9.339, "b": 5.378, "c": 6.434, "beta": 118.74}, "sites": [["Pb", "4i", 0.2073, 0, 0.6866], ["Cd", "2a", 0, 0, 0], ["B", "4i", 0.458, 0, 0.24], ["O", "4i", 0.2932, 0, 0.1501], ["O", "8j", 0.0483, 0.2812, 0.2841]], "relaxed_in": "r²SCAN", "starting_structure": "a calculated one from the Alexandria database"}, "values": {"filled_shells": {"Pb 6s": {"electrons_per_atom": 1.9, "centre_eV": -5.55, "lower_mark_eV": -7.8, "upper_mark_eV": -0.6}, "Pb 6p": {"electrons_per_atom": 0.9, "centre_eV": -3.3, "lower_mark_eV": -6.4, "upper_mark_eV": -1.1}, "Cd 4d": {"electrons_per_atom": 9.9, "centre_eV": -6.62, "lower_mark_eV": -7.4, "upper_mark_eV": -4.4}, "B 2p": {"electrons_per_atom": 1.0, "centre_eV": -4.56, "lower_mark_eV": -6.9, "upper_mark_eV": -2.8}, "O 2p": {"electrons_per_atom": 5.0, "centre_eV": -2.87, "lower_mark_eV": -6.3, "upper_mark_eV": -0.6}}, "shares_within_0.3_eV_of_the_valence_band_top_percent": {"O 2p": 78, "Pb 6s": 17, "Cd 4d": 2, "Pb 6p": 1, "the rest": 2}, "shares_within_0.3_eV_of_the_conduction_band_bottom_percent": {"Pb 6p": 64, "O 2p": 12, "Pb 6s": 4, "B 2p": 1, "the rest": 19}, "shares_of_the_highest_filled_state_percent": {"O 2p": 68, "Pb 6s": 28, "Pb 6p": 1, "Cd 4d": 1, "the rest": 2}, "shares_of_the_lowest_empty_state_percent": {"Pb 6p": 64, "O 2p": 10, "Pb 6s": 5, "B 2p": 1, "the rest": 20}}, "ground_state": {"method": "r²SCAN", "program": "our DFT code", "energy_above_hull_meV_per_atom": 44, "magnetic_order": "none"}, "run_times": {"this_property": ["Our DFT code, r²SCAN single point with density of states (11 atoms, 180 k-points, 1,960-point k-mesh for the density of states): 41 s on 16 vCPUs (Intel Xeon)."]}}